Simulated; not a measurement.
{"step": "Mo(PF2)(PF3)* → Mo(PF3)* + PF2*", "face": "Mo(110)", "about": "Part of a network of reactions for the thermal atomic layer deposition of Mo on itself. The slab was cut from the crystal at rev-vdW-DF2's lattice (a = 3.149 Å), and is 6.7 Å thick, with its lowest 50% of atoms held. In rev-vdW-DF2's tests of this slab with Cl, CO and an adatom, a finer k-mesh than the energies' moved an energy of adsorption by up to 0.03 eV (1.5%), a wider cell (where the site was the same) by 0.02 eV (0.8%), and more held layers by 0.02 eV (0.9%), where the percentages are of those energies' mean size. ", "method": "Plane-wave PAW DFT in our DFT code. rev-vdW-DF2 made the structures and vibrations, from starts that learned potentials proposed, and r²SCAN+rVV10, optB88-vdW and RPBE are single points on those structures. optB88-vdW is close kin to rev-vdW-DF2, so their agreement shows little, and RPBE has no dispersion, so it binds large fragments too weakly. A star marks what is adsorbed. Each fragment is alone in its cell on a clean face, where a film that grows is crowded and rough. Energies are electronic, with no zero-point energy unless they say so. The slab is Mo64, with its lowest 32 atoms held, in a cell of 1.12 nm² by 22.5 Å, with a dipole correction. Its k-mesh is 2×2 shifted for structures and 3×3 for energies, which are extrapolated from a Gaussian smearing of 0.2 eV. Each energy had a search for lower electronic states. rev-vdW-DF2's also tested for a magnet, and the other methods have spin only where it found one. Wavenumbers are with the slab held still, so by the reduced mass the stretch of a bond to one of its atoms is too low, by up to about half where that atom is much the lighter. Reactants and products are each at their lowest found, and apart, from runs that aren't among those timed here. Atoms count as bonded within 1.22 times the sum of their covalent radii plus 0.1 Å, and hollows of different stacking aren't told apart.", "search": "The learned potential PET-MAD began 18 scans and 40 guesses with the bonds half made, and refined the lowest, which it also tried at 24 other places. Another learned potential climbed from 32 copies of the lowest tops. DFT tried 3 of the lowest paths, and a lower one may exist. Moves between sites and conformers are taken to be faster than the step. One calculator jumped between all these structures, which is the likely cause of any warning on its trajectory's energy.", "known_errors": ["Against 15 barriers of small molecules on Ru, Rh, Ir and NiAl, derived from measurements (three are those of functionals that match molecular beams, one of them RPBE), the mean absolute error was 0.41 eV (46% of the mean size) in rev-vdW-DF2, 0.50 (55%) in r²SCAN+rVV10, 0.35 (39%) in optB88-vdW and 0.16 (18%) in RPBE. On average rev-vdW-DF2 put the 7 from the gas 0.56 eV (77%) too low, the 5 splittings on the surface 0.29 eV (31%) too low and the 3 recombinations 0.28 eV (22%) too high. In rev-vdW-DF2, 29 differences between them of over 0.2 eV (0.87 on average) were 58% off, and 86% had the right sign. So rev-vdW-DF2 missed our pass mark (0.2 eV and 25%, with differences under 50% off and 85% right in sign). RPBE met it. Trends between faces are barely tested. No measured case had a halogen, a precursor or a large ligand, or was on Mo or a silicide.", "In all 26 whole reactions that were checked against tabulated enthalpies (of metal halides, carbonyls and RuO₄), all four methods put the way from the gaseous precursor to the film too far uphill, by a mean 1.6 to 1.9 eV a molecule (47% to 57% of the mean size). Their spread doesn't show this error, and how it's shared among the steps is unknown.", "A random 162 steps were searched again on PET-MAD alone, about three times as hard and from another seed. In rev-vdW-DF2 its top was over 0.1 eV lower (about 14% of a typical barrier) in 24, and that much higher in 11. Only 10 of the lower ones were converged saddles that lead to the products, and those were at most 0.5 eV lower.", "As a test of the program alone, VASP made r²SCAN+rVV10 single points on the same structures for 1099 steps of smaller fragments without spin. Its barriers differed from our DFT code's by a mean 0.004 eV (0.6% of their mean size), and by at most 0.03."], "outcome": "The top is a saddle that was converged on DFT's forces, with a negative curvature along its mode. DFT relaxations from its two sides gave the structures before and after it. Those could stop at 0.05 eV/Å, so either may be a shelf and no true minimum.", "top_above_the_reactants_eV": {"rev-vdW-DF2": 0.26, "r²SCAN+rVV10": 0.34, "optB88-vdW": 0.25, "RPBE": 0.23, "range": "0.11 eV, 41% of their mean size (0.09 eV without RPBE)"}, "reaction_energy_eV": {"rev-vdW-DF2": 0.04, "r²SCAN+rVV10": 0.06, "optB88-vdW": 0.03, "RPBE": -0.08, "range": "0.14 eV, of values near zero (0.03 eV without RPBE)", "signs": "differ, but only by RPBE's"}, "rates": {"about": "By transition-state theory, at kT/h over the highest in free energy of the top and the two sides, with no tunnelling, diffusion or count of equivalent paths. Where two fragments meet, a constant is per site, and is to be multiplied by both coverages. The adsorbate's atoms vibrate harmonically on a rigid slab, with imaginary modes and those under 50 cm⁻¹ raised to that, which understates the entropy of what is loosely bound.", "°C": [200, 300, 400], "forward": {"rev-vdW-DF2_zero_point_change_to_the_top_eV": -0.02, "rev-vdW-DF2_prefactor_over_the_top_at_300_°C_per_s": "9.5e+12", "log10_rate_constant_per_s": {"rev-vdW-DF2": [10.4, 10.8, 11.2], "r²SCAN+rVV10": [9.5, 10.1, 10.6], "optB88-vdW": [10.5, 10.9, 11.2], "RPBE": [10.6, 11.1, 11.4], "range": [1.1, 1.0, 0.8], "range_without_RPBE": [1.0, 0.8, 0.6]}}, "backward": {"rev-vdW-DF2_zero_point_change_to_the_top_eV": -0.03, "rev-vdW-DF2_prefactor_over_the_top_at_300_°C_per_s": "6.9e+12", "log10_rate_constant_per_s": {"rev-vdW-DF2": [10.8, 11.2, 11.5], "r²SCAN+rVV10": [10.2, 10.7, 11.0], "optB88-vdW": [10.8, 11.2, 11.5], "RPBE": [9.8, 10.3, 10.7], "range": [1.0, 0.9, 0.8], "range_without_RPBE": [0.6, 0.5, 0.5]}}}, "in_rev-vdW-DF2": {"apart": {"Mo(PF2)(PF3)*": "Mo to 4 Mo; P to 1 Mo; F to 1 Mo; P to 3 Mo", "Mo(PF3)*": "Mo to 4 Mo; P to 1 Mo", "PF2*": "P to 4 Mo"}, "along_the_path": {"before": {"eV_against_the_top_on_the_structures_mesh": -0.25, "parting_Mo1–P7_Å": 2.36, "bonded": "Mo to 4 Mo; P to 1 Mo; F to 1 Mo; P to 3 Mo"}, "top": {"eV_against_the_top_on_the_structures_mesh": 0.0, "parting_Mo1–P7_Å": 2.75, "bonded": "Mo to 4 Mo; P to 1 Mo; F to 1 Mo; P to 3 Mo"}, "after": {"eV_against_the_top_on_the_structures_mesh": -0.3, "parting_Mo1–P7_Å": 3.59, "bonded": "Mo to 4 Mo; P to 1 Mo; P to 3 Mo"}}, "at_the_top": {"bonds_to_the_slab_Å": {"Mo1–Mo(s)": [2.44, 2.44, 2.75, 2.99], "P3–Mo(s)": [2.3], "F6–Mo(s)": [2.52], "P7–Mo(s)": [2.43, 2.52, 2.81]}, "own_bonds_Å": {"Mo1–P3": 2.96, "F2–P3": 1.59, "P3–F4": 1.59, "Mo1–F5": 2.32, "P3–F5": 1.72, "Mo1–P7": 2.75, "F6–P7": 1.7, "P7–F8": 1.62}, "bader_charge_e": -0.93, "bader_charges_e": {"Mo1": 0.32, "F2": -0.81, "P3": 1.86, "F4": -0.8, "F5": -0.78, "F6": -0.8, "P7": 0.87, "F8": -0.79}, "work_function_eV": {"clean": 4.84, "with_it": 5.11}, "d_band_centre_of_the_bonded_atoms_when_clean_eV": -0.21, "largest_move_of_a_slab_atom_Å": 0.18, "wavenumbers_cm-1": "117i 28 44 47 66 85 108 128 149 171 174 189 199 206 211 319 343 347 462 523 567 737 774 787", "structure_Å": "Mo1 0.00 0.00 1.87; F2 -3.39 0.97 3.30; P3 -2.31 1.75 2.43; F4 -2.48 3.15 3.18; F5 -1.04 1.29 3.50; F6 -0.01 -3.29 2.52; P7 1.34 -2.40 1.99; F8 2.05 -2.46 3.44; Mo(s) -1.08 -1.15 0.01; Mo(s) -1.99 1.47 0.18; Mo(s) 1.73 -1.05 0.01; Mo(s) 0.76 1.46 0.07; Mo(s) -0.19 -3.73 0.05; Mo(s) 2.52 -3.63 0.14"}}, "run_times": ["a search for a fragment's poses with the learned potential PET-MAD (72 atoms): 1,099 s on 16 vCPUs (AMD EPYC).", "a search for a step's saddles with the learned potential PET-MAD (72 atoms): 1,909 s on 16 vCPUs (AMD EPYC).", "rev-vdW-DF2 search for a saddle and its ends in our DFT code, with the learned potential PET-MAD choosing the steps, 2 runs (72 atoms): 838 to 1,062 s each on 16 vCPUs (AMD EPYC).", "rev-vdW-DF2 relaxation of a slab in our DFT code (64 atoms): 29 s on 16 vCPUs (AMD EPYC).", "rev-vdW-DF2 single point on a slab in our DFT code, with a search for lower electronic states, 3 runs (64 to 72 atoms): 19 to 348 s each on 16 vCPUs (AMD EPYC).", "r²SCAN+rVV10 single point on a slab in our DFT code, with a search for lower electronic states, 2 runs (64 to 72 atoms): 123 to 277 s each on 16 vCPUs (AMD EPYC).", "optB88-vdW single point on a slab in our DFT code, with a search for lower electronic states, 2 runs (64 to 72 atoms): 37 to 65 s each on 16 vCPUs (AMD EPYC).", "RPBE single point on a slab in our DFT code, with a search for lower electronic states, 2 runs (64 to 72 atoms): 32 to 86 s each on 16 vCPUs (AMD EPYC).", "searches for saddles and their ends with a learned potential, and not DFT (72 atoms): 10 s on one shared H100.", "rev-vdW-DF2 force constants of an adsorbate by finite differences in our DFT code, 2 runs (72 atoms): 427 to 520 s each on 16 vCPUs (AMD EPYC)."]}